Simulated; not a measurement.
{"formula": "SrIrIn4", "space_group": "Pmma", "property": "Seebeck coefficient against doping and temperature", "of": {"carriers": "electrons"}, "method": {"name": "Boltzmann equation at a constant relaxation time, on r²SCAN's bands with spin–orbit coupling", "program": "The DFT code and BoltzTraP2 26.3.1", "known_error": "In our tests on six undoped semimetals at 300 K, it had the wrong sign in four, and missed the measured coefficients by 9 to 177 μV/K. In later tests with the DFT code on ScAs and WSi₂, whose bands overlap by over 1 eV, it had the right signs, and missed their small coefficients by up to 7 μV/K. Our only test on a doped crystal whose bands overlap by over 0.1 eV in r²SCAN was Cu₃SbSe₄, which is really a semiconductor, and there it missed measured coefficients by up to 340 μV/K. Our checks add no k-points between the lines that a note describes, so a value can occasionally be off by several times what they show, above all where many bands cross near an edge, as in a supercell."}, "notes": ["Each mass is that of one parabolic band with as many electrons and the same conductivity or Seebeck coefficient. Those are of the electrons alone, and count the undoped crystal's own among them. The Seebeck mass is null where no such band was found.", "The values without an axis are for grains of all orientations side by side.", "While one sign of carrier conducts, the coefficient depends on how the relaxation time changes with energy, and not on its length. The second set of values has scattering in proportion to the density of states, which in doped crystals missed measurements by more, nearly always falling short, and sometimes had the wrong sign. Among undoped semimetals it had the measured sign in CoSi, NbP, NbAs, TaAs and ScAs, but on r²SCAN's bands not in Fe₂VAl.", "Doping only moves the Fermi level in the static crystal's bands, which is crude at 10²¹ per cm³. Phonon drag and polarons are left out, and whether the crystal can be so doped or so heated isn't calculated."], "caution": "Some of these results are doubtful; see the notes after them.", "values": {"net_doping_per_cm3": [1e+18, 1e+19, 1e+20, 1e+21], "seebeck_coefficient_microvolt_per_K": {"300 K": [2, 2, 2, 4], "600 K": [5, 5, 5, 6], "900 K": [7, 7, 8, 9]}, "seebeck_coefficient_with_scattering_by_density_of_states_microvolt_per_K": {"300 K": [-11, -11, -10, -9], "600 K": [-21, -21, -21, -15], "900 K": [-28, -28, -27, -18]}, "seebeck_coefficient_by_axis_microvolt_per_K": {"a": {"300 K": [7, 7, 7, 9], "600 K": [19, 19, 18, 11], "900 K": [26, 25, 25, 13]}, "b": {"300 K": [0, 0, 0, 3], "600 K": [1, 1, 2, 6], "900 K": [3, 3, 4, 8]}, "c": {"300 K": [1, 1, 1, 2], "600 K": [1, 1, 1, 4], "900 K": [0, 0, 1, 6]}}, "conductivity_over_relaxation_time_1e18_per_ohm_m_s": {"300 K": [210, 210, 210, 200], "600 K": [210, 210, 210, 200], "900 K": [210, 210, 210, 200]}, "conductivity_over_relaxation_time_by_axis_1e18_per_ohm_m_s": {"a": {"300 K": [140, 140, 140, 120], "600 K": [140, 140, 140, 120], "900 K": [140, 140, 140, 130]}, "b": {"300 K": [330, 330, 330, 320], "600 K": [320, 320, 320, 320], "900 K": [320, 320, 320, 310]}, "c": {"300 K": [170, 170, 170, 170], "600 K": [170, 170, 170, 160], "900 K": [170, 170, 170, 160]}}, "undoped_seebeck_coefficient_microvolt_per_K": {"300 K": 2, "600 K": 5, "900 K": 7}, "undoped_seebeck_coefficient_with_scattering_by_density_of_states_microvolt_per_K": {"300 K": -11, "600 K": -21, "900 K": -28}, "undoped_seebeck_coefficient_by_axis_microvolt_per_K": {"a": {"300 K": 7, "600 K": 19, "900 K": 26}, "b": {"300 K": 0, "600 K": 1, "900 K": 3}, "c": {"300 K": 1, "600 K": 1, "900 K": 0}}, "undoped_conductivity_over_relaxation_time_1e18_per_ohm_m_s": {"300 K": 210, "600 K": 210, "900 K": 210}, "undoped_conductivity_over_relaxation_time_by_axis_1e18_per_ohm_m_s": {"a": {"300 K": 140, "600 K": 140, "900 K": 140}, "b": {"300 K": 330, "600 K": 320, "900 K": 320}, "c": {"300 K": 170, "600 K": 170, "900 K": 170}}, "undoped_carriers_of_each_sign_per_cm3": {"300 K": 3.1e+21, "600 K": 3.1e+21, "900 K": 3.2e+21}, "fermi_level_above_the_conduction_band_bottom_eV": {"300 K": [0.92, 0.92, 0.93, 1.04], "600 K": [0.93, 0.93, 0.94, 1.04], "900 K": [0.94, 0.94, 0.95, 1.05]}, "conductivity_mass_in_electron_masses": {"300 K": [1.0, 1.0, 1.0, 1.2], "600 K": [1.1, 1.1, 1.1, 1.2], "900 K": [1.1, 1.1, 1.1, 1.2]}, "seebeck_mass_in_electron_masses": {"300 K": [null, null, null, null], "600 K": [null, null, null, null], "900 K": [0.15, 0.15, 0.14, null]}, "overlap_of_these_bands_eV": 2.4}, "structure": {"cell": {"a": 8.693, "b": 4.346, "c": 7.695}, "sites": [["Sr", "2e", 0.25, 0, 0.3948], ["Ir", "2e", 0.25, 0, 0.8107], ["In", "2a", 0, 0, 0], ["In", "2f", 0.25, 0.5, 0.0589], ["In", "4j", 0.067, 0.5, 0.6918]], "relaxed_in": "r²SCAN", "starting_structure": "a calculated one from the Materials Project"}, "ground_state": {"method": "r²SCAN", "program": "dft", "energy_above_hull_meV_per_atom": 0, "magnetic_order": "none"}, "notes_on_the_results": {"notes": ["The undoped crystal's own electrons and holes change the coefficient by 10 μV/K or more up to 10²¹ per cm³ at 300 K, up to 10²¹ at 600 K and up to 10²¹ at 900 K, and the second set's often at heavier doping and lower temperature too. Those values, of which some even have their sign reversed, hang on the overlap, and on giving electrons and holes the same relaxation time.", "The bands have an overlap of 2.40 eV, against an overlap of 2.58 eV without spin–orbit coupling. A narrow gap or an overlap can change much with the method, and these results with it.", "Within 0.3 eV of their bottom, the conduction bands have minima at the zone-boundary point k = (0.5, 0.5, 0) (one valley), at the zone-boundary point k = (0.5, 0.5, 0.5) (one valley, 0.04 eV higher) and at a point near k = (0, 0.5, 0.12) (2 valleys, 0.09 eV higher). Here k is in the reciprocal axes of the conventional cell. Valleys with a barrier of under 15 meV between them count as one. Where two bands cross, the interpolation can make the crossing look like a valley.", "The sums count the calculated bands' states within 1.2 eV of the band edges, with BoltzTraP2's limit on the Fermi function's argument (fd._FD_XMAX) set to 60. For the second set, our script finds the mean squared velocity at each energy in bins of 0.005 meV, on up to eight randomly shifted k-meshes.", "BoltzTraP2 interpolated the bands from 2,311 k-points that symmetry leaves distinct, and misses further points in and around the overlap by about 2 meV. The crystal's lattice planes lie up to 8.7 Å apart, so each k-point near a band edge was put on a line of 12 across the zone, at right angles to those planes. As a check, the sums were repeated with lines of half as many, and with a Fourier series that is smoother from one line to the next, and on a coarser mesh of the interpolated bands, each time with other random shifts. That changes the given tables of Seebeck coefficients and conductivities by 2% or less, with a coefficient's size taken as at least 86 μV/K and at most 500.", "If the real crystal has a gap, even HSE06 may leave it too narrow or closed, since the structure was relaxed without one, which can move the bonds that set it.", "The undoped values hang on the overlap, and the coefficient above all on the assumption that electrons and holes have the same relaxation time. At 300, 600 and 900 K the two sets disagree even in its sign, so the bands alone don't settle it.", "No doping that was calculated gives the coefficient the carriers' own sign, so they have no power factor."]}, "run_times": {"this_property": ["r²SCAN+SOC single point with band energies, 13 runs (12 atoms, 168 k-points): from 42 s (bands at 36 k-points) to 13 min (bands at 227 k-points) on 16 vCPUs, summing to 48 min.", "BoltzTraP2, band interpolation and Boltzmann transport, 4 runs (12 atoms, 17 bands): from 53 s to 1.9 min (both of those: 2,311 irreducible k-points) on 4 vCPUs (AMD EPYC), summing to 5.9 min.", "BoltzTraP2, band interpolation and search for valleys (12 atoms, 17 bands, 722 irreducible k-points): 18 s on 4 vCPUs (AMD EPYC).", "Together these used 13 vCPU-hours."]}}